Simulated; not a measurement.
{"title": "ClF₃ breaking its Cl–F bond, on bare β-Mo₂N(001)", "sort": "an etchant's dissociation", "process": "chemical etching, by neutral molecules or atoms in a vacuum, with no ions, light or solvent", "equation": "the surface + ClF₃(g) → Cl (on 2 Mo) + 3 F (each on 1 Mo)", "notation": "A star marks an atom that is bound to the rest of the solid, a dot a dangling bond, and (g) one molecule or atom in the gas.", "surface": "bare β-Mo₂N(001).", "molecules": ["ClF₃, chlorine trifluoride"], "series": [{"series": "A molecule breaks one of its bonds on a bare surface (the surface: bare β-Mo₂N(001))", "what_changes": "the etchant", "here": "ClF₃"}, {"series": "A molecule breaks one of its bonds on a bare surface (the etchant: ClF₃)", "what_changes": "the surface and its site", "here": "bare β-Mo₂N(001)"}], "method": {"slab": "The slab was cut from the bulk crystal, with 4 atomic layers. The lowest 2 are held at the bulk's places. The best arrangements from annealing with the learned potential PET-MAD-S were at most 0.01 eV lower in DFT. For this record DFT relaxed all but the 48 held atoms of the slab's 96 (Mo₆₄N₃₂), in a periodic cell of 12.01 by 12.01 Å at 90° (1.44 nm²) that is 25 Å high.", "dft": "Plane-wave PAW DFT, with a cutoff of 570 eV (around which the plane waves fade out), a 3×3 mesh of k-points centred on Γ, Gaussian smearing of 0.2 eV and a dipole correction. Each gas is one molecule in a box, at the same cutoff. Structures were converged on r²SCAN+rVV10's own forces, to 0.03 eV/Å unless a doubt says otherwise, by our optimiser, in which a learned potential only chooses the next point. Each energy is then a single point with a search for lower electronic states, magnetic ones included. The values in rev-vdW-DF2 and RPBE are such single points on r²SCAN+rVV10's structures, and not those methods' own minima or saddles. RPBE has no dispersion term, so can put a state that dispersion binds, as it does a large adsorbed molecule, far too high.", "search": "Paths were searched with the potential PET-MAD (PET-MAD-S 1.6, learned from r²SCAN without spin), with D3(BJ) added. From 12 choices of reacting atoms it relaxed 80 poses with the bonds half made, tried to climb from 0 of them to saddles, and drove the bonds from 10 other starts, and found 10 paths, repeats included. The choices were of these sorts: with only F drawn to Mo; with F drawn to Mo and Cl to N; with F drawn to Mo and Cl to Mo. One of the lowest paths was then tried in DFT. A lower path, or another reaction altogether, may exist. Any barrier between the gas and the path's start wasn't searched for in DFT. Beside those counts, a second search from 20 new starts, with another learned potential, offered DFT no further path. The lowest product was sought from poses of the whole gas, and then by 834 relaxations in another learned potential, with the fragments set down at random sites or as in like cases' products. DFT relaxed 1 of the forms that those searches gave. The times that are listed leave out those searches' runs on the potentials.", "zero_point_terms": "They are harmonic, from the vibrations of 12 atoms at and around the reacting bonds, with all the others held.", "warnings": "The optimiser's points go through the program's interface for dynamics, which can warn of a trajectory's energy whenever the search jumps to an unrelated structure. A real change of electronic state at a given structure shows against its single point, and is then listed as a doubt."}, "known_errors": ["This sort of step hasn't been checked against measurements. Where 17 saddles from the same search were set against experiments, mostly for small molecules on silicon and metals, r²SCAN+rVV10's energy from the gas was off by 0.38 eV on average (70% of their mean size), and too low in 16. In a related check of 14 measured bonds of H, O, Cl and I atoms to metals, r²SCAN+rVV10 overbound by a mean 12% (28% in the four with a halogen), where RPBE erred by 5%.", "In a random 44 steps with a whole barrier, a harder search from another seed moved that by a mean 0.04 eV (3%), and lowered no highest saddle by over 0.05 eV, but in two it found only a barrier 0.3 or 0.5 eV (5 or 48%) higher. Of eight with a partial or stray path, it lowered one by 1.05 eV (75% of those barriers' mean). Of 11 with no barrier, it gave a saddle in one. ", "Energies are electronic ones, extrapolated to no smearing, with no zero-point, thermal or entropy terms and no spin–orbit coupling. They hold for this slab and coverage, and the slab's size wasn't varied for this case."], "doubts": ["Some of these results are doubtful; see the notes after them."], "reacting_bonds": {"mechanism_searched": "One Cl–F bond parts. The halves were drawn towards open atoms of the surface, but are free to end anywhere, or to part further.", "site_and_mechanism": "with F drawn to Mo and Cl to N", "bonds_to_break": ["F98–Cl97"], "pairs_that_the_search_drew_together": ["Mo89–F98", "N84–Cl97"]}, "outcome": "No barrier was found along this path. DFT followed it downhill to the reacted state. It starts 0.98 eV below the reactants apart, with the gas's nearest atom 3.4 Å from one of the surface's. The lowest product found with the same fragments as the path's end is another form of Cl (on 2 Mo) + 3 F (each on 1 Mo). A separate search gave no usable product with just one of the gas's bonds parted.", "values": [{"quantity": "barrier from the path's start to its end", "definition": "No saddle was found, in r²SCAN+rVV10. The other methods didn't test that.", "eV": {"r²SCAN+rVV10": 0.0}}, {"quantity": "reaction energy", "definition": "The energy of the path's end less that of the reactants apart. It's negative where the step releases energy. The product is the minimum in which this path ends, and may not be the lowest.", "eV": {"r²SCAN+rVV10": -13.24, "rev-vdW-DF2": -12.14, "RPBE": -11.11}, "agreement": "The slab's 2 methods with dispersion agree on the sign, and span 1.10 eV, or 8% of r²SCAN+rVV10's value. RPBE, without dispersion, has the same sign as r²SCAN+rVV10.", "zero_point_term_to_add_eV": {"r²SCAN+rVV10": 0.03}}, {"quantity": "reaction energy to the lowest product found", "definition": "The energy of splitting into the same fragments, to the lowest product of a separate search over sites and conformers, which a learned potential proposed and DFT relaxed. No path to that product was calculated. This case's series take this value. In it Cl97 is bonded to Mo89 and Mo75; F98 is bonded to Mo94; F99 is bonded to Mo91; F100 is bonded to Mo96.", "eV": {"r²SCAN+rVV10": -13.62, "rev-vdW-DF2": -12.51, "RPBE": -11.57}, "agreement": "The slab's 2 methods with dispersion agree on the sign, and span 1.11 eV, or 8% of r²SCAN+rVV10's value. RPBE, without dispersion, has the same sign as r²SCAN+rVV10."}], "notes": ["In rev-vdW-DF2 the atoms' moments differ much from r²SCAN+rVV10's in the surface before the step and the path's end.", "In RPBE the atoms' moments differ much from r²SCAN+rVV10's in the surface before the step and the path's end."], "states": {"about": "All of these are r²SCAN+rVV10's, unless a key names another method. An atom's number is its place in the cell, and a bonded neighbour is any atom within about 1.3 times the sum of the covalent radii, which at a saddle can be a mere contact. Energies count from the surface before the step, with any arriving gas far away. Atoms' moments are Hirshfeld's. Where a molecule has no bound empty level, its LUMO is a state of its box. A d band's centre is taken from 10 eV below the Fermi level to 5 eV above. The dipole is the whole cell's, and is positive where its positive end is on top.", "in_order": [{"state": "the surface before the step", "is": "a minimum", "bonded_neighbours_Å": {"N84": "Mo96 2.14, Mo89 2.14, Mo80 2.16, Mo75 2.16, Mo51 2.18", "Mo89": "N60 1.99, N85 2.14, N84 2.14"}, "bader_charges_e": {"N84": -1.52, "Mo89": 0.94}, "moments_muB": {"cell": 0.0, "N84": 0.0, "Mo89": 0.01}, "work_function_eV": 3.78, "d_band_centres_from_the_fermi_level_eV": {"Mo89": -0.63}, "cell's_moment_by_method_muB": {"r²SCAN+rVV10": 0.0, "rev-vdW-DF2": 0.0, "RPBE": 0.0}, "dipole_e_Å": 0.29}, {"state": "the arriving gas", "is": "a molecule of ClF₃", "lengths_Å": {"F98–Cl97": 1.71}, "bonded_neighbours_Å": {"Cl97": "F99 1.61, F98 1.71, F100 1.71", "F98": "Cl97 1.71"}, "bader_charges_e": {"Cl97": 1.31, "F98": -0.47}, "homo_lumo_gap_eV": {"r²SCAN+rVV10": 3.45}}, {"state": "the path's start", "is": "no minimum, but the point from which DFT's free relaxation began, as the potential's search placed it", "energy_eV": -0.98, "lengths_Å": {"F98–Cl97": 1.86, "Mo89–F98": 3.39, "N84–Cl97": 3.7}}, {"state": "the path's end", "is": "a minimum", "energy_eV": -13.24, "lengths_Å": {"F98–Cl97": 3.11, "Mo89–F98": 1.88, "N84–Cl97": 3.7}, "bonded_neighbours_Å": {"N84": "Mo51 2.07, Mo80 2.12, Mo75 2.13, Mo89 2.21, Mo96 2.22", "Mo89": "F98 1.88, N60 2.12, N85 2.12, N84 2.21", "Cl97": "Mo92 2.47, Mo75 2.63", "F98": "Mo89 1.88"}, "bader_charges_e": {"N84": -1.45, "Mo89": 1.35, "Cl97": -0.6, "F98": -0.64, "sum over the atoms from the gas": -2.54}, "moments_muB": {"cell": 0.0, "N84": 0.0, "Mo89": -0.02, "Cl97": 0.0, "F98": 0.0}, "work_function_eV": 4.81, "dipole_e_Å": -0.53, "other_bonds_since_the_reactants": "Mo75–Cl97, Mo80–F99, Mo92–Cl97 and Mo96–F100 formed, and Cl97–F99 and Cl97–F100 parted"}]}, "structures": {"about": "Positions in Å of the reacting groups and the atoms that hold them, with the vacuum along +z. The minima and saddles are r²SCAN+rVV10's. The slab is periodic in its plane, so two bonded atoms may be printed a cell apart.", "the path's start": "Mo51 3.01 9.01 10.19; N60 4.50 10.51 10.09; Mo75 4.50 7.51 11.98; Mo80 1.50 10.51 11.98; N84 3.01 9.01 12.35; N85 6.02 12.02 12.36; Mo89 4.52 10.52 12.11; Mo92 7.51 7.51 12.07; Mo96 1.50 7.51 12.07; Cl97 3.57 9.47 15.98; F98 4.84 10.74 15.48; F99 3.41 10.35 17.85; F100 2.37 8.24 16.40", "the path's end": "Mo51 3.01 9.00 10.03; N60 4.50 10.51 10.05; Mo75 4.59 7.56 11.95; Mo80 1.51 10.48 12.01; N84 3.02 8.99 12.11; N85 6.06 12.07 12.31; Mo89 4.55 10.59 12.16; Mo92 7.48 7.62 12.10; Mo96 1.48 7.41 12.17; Cl97 6.07 8.16 14.05; F98 4.33 10.74 14.02; F99 1.47 10.45 13.91; F100 1.62 7.42 14.05"}, "notes_on_the_results": {"doubts": ["In r²SCAN+rVV10 this slab is slightly lower with weak magnetic moments, which may be an artefact of the functional.", "By the path's end, Cl97–F99 and Cl97–F100 parted too. The search didn't ask for that, and the energies include it.", "The program warned of the electronic state or energy of the path's start (changed order).", "The program warned of the electronic state or energy of the path's end (changed order)."]}, "run_times": ["search for the step's paths with the learned potential PET-MAD and D3(BJ) (100 atoms): 498 s on 16 vCPUs (AMD EPYC).", "starts for a second search with the learned potential PET-MAD and D3(BJ) (100 atoms): 356 s on 8 vCPUs (AMD EPYC).", "searches for saddles and their ends with a learned potential, and not DFT (100 atoms): 4 s on one shared H100.", "r²SCAN+rVV10 relaxation, with the learned potential PET-MAD choosing the steps (96 atoms): 305 s on 16 vCPUs (AMD EPYC).", "a run of the DFT code that needed more memory (96 atoms): 2,484 s on 16 vCPUs (Intel Xeon).", "r²SCAN+rVV10 single point, with a search for lower electronic states, 4 runs (96 to 100 atoms): 2,379 to 10,370 s each on 32 vCPUs (AMD EPYC, AMD EPYC 9755, Intel Xeon).", "r²SCAN+rVV10 relaxation of a molecule in the DFT code, with the learned potential PET-MAD choosing the steps (4 atoms): 16 s on 8 vCPUs (AMD EPYC).", "r²SCAN+rVV10 single point of a molecule in the DFT code, with a search for lower electronic states (4 atoms): 16 s on 8 vCPUs (AMD EPYC).", "r²SCAN+rVV10 search for saddles and their ends in the DFT code, with the learned potential PET-MAD choosing the steps (100 atoms): 13,692 s on 32 vCPUs (Intel Xeon).", "r²SCAN+rVV10 relaxation, with the learned potential PET-MAD choosing the steps (100 atoms): 2,271 s on 32 vCPUs (AMD EPYC 9755).", "rev-vdW-DF2 single point, with a search for lower electronic states, 3 runs (96 to 100 atoms): 432 to 781 s each on 32 vCPUs (AMD EPYC 9755, Intel Xeon, Intel Xeon 6975P-C).", "RPBE single point, with a search for lower electronic states, 3 runs (96 to 100 atoms): 363 to 2,229 s each on 32 vCPUs (Intel Xeon, Intel Xeon 6975P-C).", "rev-vdW-DF2 single point of a molecule in the DFT code, with a search for lower electronic states (4 atoms): 15 s on 8 vCPUs (AMD EPYC).", "RPBE single point of a molecule in the DFT code, with a search for lower electronic states (4 atoms): 6 s on 8 vCPUs (AMD EPYC).", "r²SCAN+rVV10 force constants by finite differences in the DFT code (100 atoms): 14,310 s on 32 vCPUs (Intel Xeon).", "r²SCAN+rVV10 force constants by finite differences in the DFT code (4 atoms): 137 s on 8 vCPUs (Intel Xeon).", "r²SCAN+rVV10 force constants by finite differences in the DFT code (96 atoms): 4,247 s on 16 vCPUs (AMD EPYC 9755)."]}